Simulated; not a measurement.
{"formula": "RbHg3F9", "space_group": "P6/mmm", "property": "band gap", "method": {"name": "HSE06, without phonons or spin–orbit coupling, but for the values that name the coupling", "program": "dft", "known_error": "In our tests HSE06 closed several narrow gaps, of up to 0.3 eV, and an optical one of 0.75 eV. A zero can also be false where the real crystal has a lower symmetry."}, "notes": ["The calculation keeps the crystal's symmetry, so it could miss a gap that needs orbitals or charges to order, or atoms to pair."], "caution": "The crystal's structure or ground state is in some doubt; see the notes after the results.", "values": {"band_gap_eV": 0.0, "band_gap_with_spin_orbit_eV": 0.0}, "structure": {"cell": {"a": 8.181, "c": 4.285}, "sites": [["Rb", "1a", 0, 0, 0], ["Hg", "3g", 0.5, 0, 0.5], ["F", "3f", 0.5, 0, 0], ["F", "6m", 0.1936, 0.3872, 0.5]], "relaxed_in": "r²SCAN", "starting_structure": "a calculated one from the Alexandria database"}, "ground_state": {"method": "r²SCAN", "program": "dft", "energy_above_hull_meV_per_atom": 62, "band_gap_eV": 0.0, "band_gap_with_spin_orbit_eV": 0.0, "magnetic_order": "none"}, "notes_on_the_results": {"notes": ["When HSE06 is made self-consistent with spin–orbit coupling, there is still no gap.", "The remaining notes are on the crystal's structure and ground state.", "By the formula's charges, there are holes on its Hg or its anions, which r²SCAN may spread too far. So the real crystal may have moments or a gap, as most other salts with such holes do in our calculations."]}, "run_times": {"this_property": ["HSE06 single point with band energies (13 atoms, 112 k-points, bands at 5 k-points): 91 s on 16 vCPUs (Intel Xeon).", "r²SCAN+SOC single point with band energies (13 atoms, 128 k-points, with a search for the band edges over many further k-points): 14 s on 16 vCPUs (Intel Xeon).", "HSE06+SOC single point with band energies (13 atoms, 112 k-points, bands at 2 k-points): 4.0 min on 32 vCPUs (Intel Xeon).", "Together these used 2.6 vCPU-hours."]}}